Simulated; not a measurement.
{"material": "amorphous GaLuO₃ on 4H-SiC", "family": "amorphous insulators on GaN and silicon carbide", "design": {"channel": "4H-SiC", "host": "Ga", "guest": "Lu", "share": 0.5, "nitrogen": 0}, "what": "one periodic stack of amorphous GaLuO₃ and 4H-SiC(0001), with two interfaces", "formula": "Ga21Lu21C120H24O75Si120", "method": "Quenched from the melt with the learned potential PET-MAD, and partly relaxed in r²SCAN with the channel's inner planes held. The barriers use this stack's line-up, HSE06 edges for the channel, and dielectric-dependent PBE0 edges for the vibrating glass. The channel is two mirrored halves, whose backs are capped with hydrogen and face each other across a gap.", "check_against_measurements": {"summary": "Barriers for holes were compared with 18 photoemission values from three groups, mostly of simple oxides on GaN. A change of insulator within one group's values was 0.63 eV off, against 1.03 eV for predicting no change, but among the metal oxides alone it was hardly better than predicting no change. Barriers for electrons failed the same check (1.6 eV off, no better than no change), and oxynitrides, the interface's own dipole and the other properties are unchecked.", "properties": {"barrier for holes": {"bar": "missed, with an error in a change of 0.63 eV, where 0.5 was allowed and predicting no change gives 1.03", "least_change_taken_as_resolved": "0.65 eV"}}, "failed": {"barrier for electrons": "an error in a change of 1.63 eV, against a bar of 0.50 and 1.60 for predicting no change"}}, "known_limit": "Against 12 measured cases on GaN and SiC, ten of this method's conduction edges were within about 0.8 eV, as often high as low. MgO's was about 3 eV too low, and that of an oxide of Al and Ti 1.5 eV too high. So a change in the barrier for electrons between insulators was no better than predicting none.", "caveats": ["By our own rule, a cell is partly crystallised if its cations' strongest Bragg peak is over half a perfect crystal's. Glassy ones have 0.15 to 0.4 of it, and some lie between.", "The hybrid's gaps of these glasses can miss those of real films by about 2 eV either way. Silica's is 9.9 eV against a measured 8.9 (Afanas'ev and Stesmans, 2000), and MgO's barriers on GaN are 2.3 eV for holes and 0.1 for electrons, against a measured 1.2 and 2.8 (Supardan and colleagues, 2019)."], "quench_ps": 13.8, "partly_crystallised": false, "strongest_bragg_peak_of_the_cations": 0.242, "barriers_ev": {"electrons": -0.795, "holes": 2.882}, "r2scan_gap_at_one_k_point_ev": 1.621, "largest_force_left_ev_angstrom": 0.152, "structure_from_learned_potential": {"lattice_angstrom": [[9.228, 5.328, 0.0], [-9.228, 5.328, 0.0], [0.0, 0.0, 45.376]], "sites_fractional": [["Si", 0.9979, 0.5001, 0.6048], ["Si", 0.167, 0.8339, 0.6022], ["Si", 0.0012, 0.0035, 0.6037], ["Si", 0.169, 0.3351, 0.6055], ["Si", 0.3338, 0.6702, 0.6038], ["Si", 0.3338, 0.1717, 0.6045], ["Si", 0.5003, 0.5032, 0.6044], ["Si", 0.6679, 0.8363, 0.6045], ["Si", 0.4998, 0.0014, 0.6031], ["Si", 0.6646, 0.3366, 0.6027], ["Si", 0.8326, 0.6668, 0.6028], ["Si", 0.835, 0.1692, 0.6051], ["C", 0.1653, 0.6664, 0.5902], ["C", 0.3331, 0.0033, 0.5902], ["C", 0.1678, 0.1693, 0.5903], ["C", 0.334, 0.5029, 0.5907], ["C", 0.5007, 0.8357, 0.5897], ["C", 0.4982, 0.3362, 0.5896], ["C", 0.6668, 0.668, 0.5902], ["C", 0.8341, 0.0029, 0.5905], ["C", 0.667, 0.1686, 0.5905], ["C", 0.8334, 0.5013, 0.5896], ["C", 0.9999, 0.8344, 0.5898], ["C", 0.002, 0.3355, 0.5911], ["Si", 0.1662, 0.6661, 0.5485], ["Si", 0.3332, 0.0009, 0.5484], ["Si", 0.1669, 0.1674, 0.5487], ["Si", 0.3333, 0.5003, 0.5489], ["Si", 0.5003, 0.8337, 0.5484], ["Si", 0.4992, 0.3339, 0.5483], ["Si", 0.6663, 0.6666, 0.5486], ["Si", 0.8334, 0.0007, 0.5488], ["Si", 0.6669, 0.1667, 0.5487], ["Si", 0.8335, 0.5002, 0.5482], ["Si", 0.9998, 0.8335, 0.5482], ["Si", 0.0006, 0.3336, 0.5491], ["C", 0.1667, 0.5, 0.5347], ["C", 0.3333, 0.8333, 0.5347], ["C", 0.1667, 1.0, 0.5347], ["C", 0.3333, 0.3333, 0.5347], ["C", 0.5, 0.6667, 0.5347], ["C", 0.5, 0.1667, 0.5347], ["C", 0.6667, 0.5, 0.5347], ["C", 0.8333, 0.8333, 0.5347], ["C", 0.6667, 1.0, 0.5347], ["C", 0.8333, 0.3333, 0.5347], ["C", 0.0, 0.6667, 0.5347], ["C", 0.0, 0.1667, 0.5347], ["Si", 0.1667, 0.5, 0.493], ["Si", 0.3333, 0.8333, 0.493], ["Si", 0.1667, 1.0, 0.493], ["Si", 0.3333, 0.3333, 0.493], ["Si", 0.5, 0.6667, 0.493], ["Si", 0.5, 0.1667, 0.493], ["Si", 0.6667, 0.5, 0.493], ["Si", 0.8333, 0.8333, 0.493], ["Si", 0.6667, 1.0, 0.493], ["Si", 0.8333, 0.3333, 0.493], ["Si", 0.0, 0.6667, 0.493], ["Si", 0.0, 0.1667, 0.493], ["C", 0.1667, 0.6667, 0.4791], ["C", 0.3333, 0.0, 0.4791], ["C", 0.1667, 0.1667, 0.4791], ["C", 0.3333, 0.5, 0.4791], ["C", 0.5, 0.8333, 0.4791], ["C", 0.5, 0.3333, 0.4791], ["C", 0.6667, 0.6667, 0.4791], ["C", 0.8333, 0.0, 0.4791], ["C", 0.6667, 0.1667, 0.4791], ["C", 0.8333, 0.5, 0.4791], ["C", 0.0, 0.8333, 0.4791], ["C", 0.0, 0.3333, 0.4791], ["Si", 0.1667, 0.6667, 0.4375], ["Si", 0.3333, 0.0, 0.4375], ["Si", 0.1667, 0.1667, 0.4375], ["Si", 0.3333, 0.5, 0.4375], ["Si", 0.5, 0.8333, 0.4375], ["Si", 0.5, 0.3333, 0.4375], ["Si", 0.6667, 0.6667, 0.4375], ["Si", 0.8333, 0.0, 0.4375], ["Si", 0.6667, 0.1667, 0.4375], ["Si", 0.8333, 0.5, 0.4375], ["Si", 0.0, 0.8333, 0.4375], ["Si", 0.0, 0.3333, 0.4375], ["C", 1.0, 0.5, 0.4237], ["C", 0.1667, 0.8333, 0.4237], ["C", 0.0, 0.0, 0.4237], ["C", 0.1667, 0.3333, 0.4237], ["C", 0.3333, 0.6667, 0.4237], ["C", 0.3333, 0.1667, 0.4237], ["C", 0.5, 0.5, 0.4237], ["C", 0.6667, 0.8333, 0.4237], ["C", 0.5, 1.0, 0.4237], ["C", 0.6667, 0.3333, 0.4237], ["C", 0.8333, 0.6667, 0.4237], ["C", 0.8333, 0.1667, 0.4237], ["Si", 1.0, 0.5, 0.382], ["Si", 0.1667, 0.8333, 0.382], ["Si", 0.0, 0.0, 0.382], ["Si", 0.1667, 0.3333, 0.382], ["Si", 0.3333, 0.6667, 0.382], ["Si", 0.3333, 0.1667, 0.382], ["Si", 0.5, 0.5, 0.382], ["Si", 0.6667, 0.8333, 0.382], ["Si", 0.5, 1.0, 0.382], ["Si", 0.6667, 0.3333, 0.382], ["Si", 0.8333, 0.6667, 0.382], ["Si", 0.8333, 0.1667, 0.382], ["C", 0.1667, 0.6667, 0.3681], ["C", 0.3333, 0.0, 0.3681], ["C", 0.1667, 0.1667, 0.3681], ["C", 0.3333, 0.5, 0.3681], ["C", 0.5, 0.8333, 0.3681], ["C", 0.5, 0.3333, 0.3681], ["C", 0.6667, 0.6667, 0.3681], ["C", 0.8333, 0.0, 0.3681], ["C", 0.6667, 0.1667, 0.3681], ["C", 0.8333, 0.5, 0.3681], ["C", 0.0, 0.8333, 0.3681], ["C", 0.0, 0.3333, 0.3681], ["H", 0.1667, 0.6667, 0.3445], ["H", 0.3333, 0.0, 0.3445], ["H", 0.1667, 0.1667, 0.3445], ["H", 0.3333, 0.5, 0.3445], ["H", 0.5, 0.8333, 0.3445], ["H", 0.5, 0.3333, 0.3445], ["H", 0.6667, 0.6667, 0.3445], ["H", 0.8333, 0.0, 0.3445], ["H", 0.6667, 0.1667, 0.3445], ["H", 0.8333, 0.5, 0.3445], ["H", 0.0, 0.8333, 0.3445], ["H", 0.0, 0.3333, 0.3445], ["Si", 0.999, 0.5003, 0.9994], ["Si", 0.167, 0.839, 0.9995], ["Si", 0.9969, 0.9961, 0.0025], ["Si", 0.1596, 0.3276, 0.9994], ["Si", 0.3314, 0.6664, 0.9988], ["Si", 0.3335, 0.1705, 0.9993], ["Si", 0.4924, 0.4978, 0.9997], ["Si", 0.6685, 0.8366, 0.9984], ["Si", 0.4966, 0.0021, 0.9988], ["Si", 0.664, 0.3322, 0.999], ["Si", 0.8349, 0.6667, 0.0001], ["Si", 0.8326, 0.1687, 0.0006], ["C", 0.1662, 0.6695, 0.0125], ["C", 0.3329, 0.0024, 0.0138], ["C", 0.1645, 0.1651, 0.014], ["C", 0.3274, 0.4983, 0.0136], ["C", 0.4999, 0.8345, 0.0122], ["C", 0.5003, 0.3359, 0.0136], ["C", 0.6654, 0.6674, 0.0123], ["C", 0.8311, 0.0012, 0.0141], ["C", 0.6644, 0.1664, 0.0133], ["C", 0.8315, 0.499, 0.0133], ["C", 0.9992, 0.831, 0.0149], ["C", 0.9977, 0.3339, 0.0141], ["Si", 0.1668, 0.6672, 0.0549], ["Si", 0.3334, 0.0004, 0.0552], ["Si", 0.1667, 0.1668, 0.0555], ["Si", 0.332, 0.4996, 0.0552], ["Si", 0.5001, 0.8336, 0.0547], ["Si", 0.5002, 0.3338, 0.0552], ["Si", 0.6663, 0.6668, 0.0548], ["Si", 0.8324, 0.0001, 0.0557], ["Si", 0.666, 0.1666, 0.0552], ["Si", 0.8328, 0.4996, 0.0552], ["Si", 0.0002, 0.8326, 0.056], ["Si", 0.9997, 0.3335, 0.0555], ["C", 0.1667, 0.5, 0.0692], ["C", 0.3333, 0.8333, 0.0692], ["C", 0.1667, 1.0, 0.0692], ["C", 0.3333, 0.3333, 0.0692], ["C", 0.5, 0.6667, 0.0692], ["C", 0.5, 0.1667, 0.0692], ["C", 0.6667, 0.5, 0.0692], ["C", 0.8333, 0.8333, 0.0692], ["C", 0.6667, 1.0, 0.0692], ["C", 0.8333, 0.3333, 0.0692], ["C", 0.0, 0.6667, 0.0692], ["C", 0.0, 0.1667, 0.0692], ["Si", 0.1667, 0.5, 0.111], ["Si", 0.3333, 0.8333, 0.111], ["Si", 0.1667, 1.0, 0.111], ["Si", 0.3333, 0.3333, 0.111], ["Si", 0.5, 0.6667, 0.111], ["Si", 0.5, 0.1667, 0.111], ["Si", 0.6667, 0.5, 0.111], ["Si", 0.8333, 0.8333, 0.111], ["Si", 0.6667, 1.0, 0.111], ["Si", 0.8333, 0.3333, 0.111], ["Si", 0.0, 0.6667, 0.111], ["Si", 0.0, 0.1667, 0.111], ["C", 0.1667, 0.6667, 0.1249], ["C", 0.3333, 0.0, 0.1249], ["C", 0.1667, 0.1667, 0.1249], ["C", 0.3333, 0.5, 0.1249], ["C", 0.5, 0.8333, 0.1249], ["C", 0.5, 0.3333, 0.1249], ["C", 0.6667, 0.6667, 0.1249], ["C", 0.8333, 0.0, 0.1249], ["C", 0.6667, 0.1667, 0.1249], ["C", 0.8333, 0.5, 0.1249], ["C", 0.0, 0.8333, 0.1249], ["C", 0.0, 0.3333, 0.1249], ["Si", 0.1667, 0.6667, 0.1665], ["Si", 0.3333, 0.0, 0.1665], ["Si", 0.1667, 0.1667, 0.1665], ["Si", 0.3333, 0.5, 0.1665], ["Si", 0.5, 0.8333, 0.1665], ["Si", 0.5, 0.3333, 0.1665], ["Si", 0.6667, 0.6667, 0.1665], ["Si", 0.8333, 0.0, 0.1665], ["Si", 0.6667, 0.1667, 0.1665], ["Si", 0.8333, 0.5, 0.1665], ["Si", 0.0, 0.8333, 0.1665], ["Si", 0.0, 0.3333, 0.1665], ["C", 1.0, 0.5, 0.1802], ["C", 0.1667, 0.8333, 0.1802], ["C", 0.0, 0.0, 0.1802], ["C", 0.1667, 0.3333, 0.1802], ["C", 0.3333, 0.6667, 0.1802], ["C", 0.3333, 0.1667, 0.1802], ["C", 0.5, 0.5, 0.1802], ["C", 0.6667, 0.8333, 0.1802], ["C", 0.5, 1.0, 0.1802], ["C", 0.6667, 0.3333, 0.1802], ["C", 0.8333, 0.6667, 0.1802], ["C", 0.8333, 0.1667, 0.1802], ["Si", 1.0, 0.5, 0.222], ["Si", 0.1667, 0.8333, 0.222], ["Si", 0.0, 0.0, 0.222], ["Si", 0.1667, 0.3333, 0.222], ["Si", 0.3333, 0.6667, 0.222], ["Si", 0.3333, 0.1667, 0.222], ["Si", 0.5, 0.5, 0.222], ["Si", 0.6667, 0.8333, 0.222], ["Si", 0.5, 1.0, 0.222], ["Si", 0.6667, 0.3333, 0.222], ["Si", 0.8333, 0.6667, 0.222], ["Si", 0.8333, 0.1667, 0.222], ["C", 0.1667, 0.6667, 0.2359], ["C", 0.3333, 0.0, 0.2359], ["C", 0.1667, 0.1667, 0.2359], ["C", 0.3333, 0.5, 0.2359], ["C", 0.5, 0.8333, 0.2359], ["C", 0.5, 0.3333, 0.2359], ["C", 0.6667, 0.6667, 0.2359], ["C", 0.8333, 0.0, 0.2359], ["C", 0.6667, 0.1667, 0.2359], ["C", 0.8333, 0.5, 0.2359], ["C", 0.0, 0.8333, 0.2359], ["C", 0.0, 0.3333, 0.2359], ["H", 0.1667, 0.6667, 0.2594], ["H", 0.3333, 0.0, 0.2594], ["H", 0.1667, 0.1667, 0.2594], ["H", 0.3333, 0.5, 0.2594], ["H", 0.5, 0.8333, 0.2594], ["H", 0.5, 0.3333, 0.2594], ["H", 0.6667, 0.6667, 0.2594], ["H", 0.8333, 0.0, 0.2594], ["H", 0.6667, 0.1667, 0.2594], ["H", 0.8333, 0.5, 0.2594], ["H", 0.0, 0.8333, 0.2594], ["H", 0.0, 0.3333, 0.2594], ["Lu", 0.9316, 0.0814, 0.832], ["O", 0.3299, 0.1059, 0.8844], ["O", 0.2609, 0.0476, 0.808], ["O", 0.3371, 0.686, 0.6398], ["Ga", 0.87, 0.0052, 0.7588], ["Lu", 0.4236, 0.1356, 0.843], ["O", 0.695, 0.0692, 0.9151], ["O", 0.4885, 0.0038, 0.9623], ["Lu", 0.804, 0.2816, 0.7294], ["O", 0.4972, 0.5047, 0.6412], ["O", 0.6781, 0.8445, 0.9613], ["O", 0.0004, 0.8222, 0.694], ["O", 0.5651, 0.1535, 0.803], ["O", 0.8447, 0.1981, 0.8034], ["Ga", 0.2501, 0.874, 0.7996], ["O", 0.437, 0.3458, 0.7692], ["O", 0.3209, 0.982, 0.6898], ["O", 0.6835, 0.9214, 0.7755], ["O", 0.3469, 0.1889, 0.6411], ["Ga", 0.9966, 0.5409, 0.9264], ["O", 0.9971, 0.491, 0.9638], ["O", 0.0296, 0.7192, 0.9125], ["O", 0.0276, 0.373, 0.6982], ["O", 0.6654, 0.629, 0.759], ["O", 0.1439, 0.5345, 0.9052], ["O", 0.3386, 0.6197, 0.8596], ["O", 0.1842, 0.1673, 0.7037], ["Ga", 0.9187, 0.3354, 0.6638], ["O", 0.9294, 0.89, 0.7433], ["Ga", 0.7278, 0.1073, 0.8754], ["Lu", 0.285, 0.4745, 0.935], ["O", 0.0175, 0.9801, 0.8604], ["O", 0.3393, 0.4823, 0.6928], ["O", 0.3346, 0.6672, 0.9623], ["Lu", 0.1217, 0.403, 0.8641], ["O", 0.4043, 0.8639, 0.7809], ["O", 0.1803, 0.3334, 0.6413], ["Ga", 0.7437, 0.2438, 0.9394], ["O", 0.5023, 0.639, 0.8058], ["O", 0.7118, 0.6549, 0.8566], ["O", 0.1812, 0.6689, 0.73], ["O", 0.6654, 0.3254, 0.9627], ["O", 0.8455, 0.6726, 0.9634], ["Lu", 0.5121, 0.1726, 0.6694], ["Ga", 0.0009, 0.8384, 0.6549], ["Ga", 0.3343, 0.3424, 0.6634], ["O", 0.5031, 0.3672, 0.8422], ["O", 0.9755, 0.6753, 0.8573], ["Ga", 0.7445, 0.2768, 0.8186], ["O", 0.2414, 0.9834, 0.7455], ["O", 0.6626, 0.8298, 0.6397], ["O", 0.8357, 0.82, 0.9123], ["O", 0.8301, 0.3862, 0.9098], ["O", 0.0217, 0.1144, 0.7837], ["O", 0.3647, 0.8818, 0.9064], ["Ga", 0.3292, 0.8419, 0.6604], ["O", 0.974, 0.969, 0.9672], ["Lu", 0.7366, 0.4584, 0.8722], ["Lu", 0.5174, 0.6932, 0.6706], ["Lu", 0.4976, 0.8411, 0.934], ["O", 0.008, 0.9962, 0.6394], ["Lu", 0.8895, 0.0347, 0.9337], ["O", 0.6016, 0.4666, 0.9029], ["O", 0.8415, 0.6706, 0.6396], ["Lu", 0.2361, 0.1479, 0.7715], ["O", 0.4367, 0.6559, 0.7382], ["O", 0.0661, 0.7195, 0.7874], ["O", 0.2509, 0.3339, 0.8909], ["O", 0.4996, 0.3488, 0.6902], ["O", 0.3413, 0.179, 0.9641], ["Lu", 0.068, 0.3527, 0.7899], ["Ga", 0.0723, 0.2414, 0.7154], ["O", 0.8549, 0.5655, 0.7258], ["Lu", 0.2043, 0.7376, 0.8794], ["Ga", 0.8882, 0.7915, 0.8734], ["Ga", 0.5597, 0.7216, 0.7692], ["O", 0.9452, 0.4232, 0.7629], ["O", 0.8851, 0.1332, 0.7299], ["Ga", 0.0119, 0.6089, 0.7505], ["O", 0.7782, 0.4658, 0.8156], ["O", 0.7496, 0.3106, 0.6863], ["Ga", 0.1591, 0.9829, 0.7091], ["O", 0.5937, 0.0941, 0.7396], ["O", 0.6653, 0.6442, 0.6986], ["Lu", 0.7272, 0.5033, 0.6739], ["O", 0.4758, 0.4969, 0.9638], ["O", 0.9854, 0.4974, 0.6409], ["O", 0.4884, 0.6477, 0.9127], ["O", 0.1016, 0.032, 0.9207], ["Lu", 0.321, 0.034, 0.9323], ["O", 0.6562, 0.3446, 0.6383], ["O", 0.8342, 0.1679, 0.9636], ["Lu", 0.6545, 0.6228, 0.9359], ["Ga", 0.8132, 0.7164, 0.7271], ["Lu", 0.4804, 0.468, 0.7281], ["Ga", 0.1704, 0.1282, 0.8857], ["Lu", 0.3766, 0.8893, 0.7297], ["O", 0.1646, 0.83, 0.6394], ["Ga", 0.9759, 0.6014, 0.8203], ["O", 0.4845, 0.9996, 0.6394], ["O", 0.6737, 0.959, 0.8483], ["O", 0.4234, 0.8071, 0.691], ["Lu", 0.584, 0.4877, 0.802], ["Lu", 0.4753, 0.5187, 0.8735], ["O", 0.1348, 0.2798, 0.8285], ["Ga", 0.244, 0.5401, 0.7209], ["O", 0.1637, 0.8572, 0.9631], ["O", 0.146, 0.3148, 0.9638], ["O", 0.1883, 0.3736, 0.746], ["O", 0.9266, 0.1931, 0.8723], ["Ga", 0.5896, 0.0355, 0.7778], ["O", 0.3124, 0.8602, 0.838], ["O", 0.0572, 0.4893, 0.8262], ["Ga", 0.9976, 0.8321, 0.9409], ["O", 0.6693, 0.2313, 0.858], ["O", 0.838, 0.1752, 0.6409], ["Lu", 0.4717, 0.79, 0.832]]}, "structure_after_r2scan": {"lattice_angstrom": [[9.228, 5.328, 0.0], [-9.228, 5.328, 0.0], [0.0, 0.0, 45.376]], "sites_fractional": [["Si", 0.9979, 0.4976, 0.6055], ["Si", 0.1696, 0.8325, 0.6029], ["Si", 0.0025, 0.0017, 0.6044], ["Si", 0.1702, 0.3334, 0.6054], ["Si", 0.3355, 0.6681, 0.6042], ["Si", 0.3351, 0.1696, 0.6045], ["Si", 0.5026, 0.5029, 0.6033], ["Si", 0.6699, 0.8354, 0.6045], ["Si", 0.501, 0.9994, 0.6031], ["Si", 0.6659, 0.3347, 0.6028], ["Si", 0.8347, 0.666, 0.6031], ["Si", 0.8358, 0.1661, 0.6048], ["C", 0.1663, 0.6644, 0.5909], ["C", 0.3344, 0.0017, 0.5904], ["C", 0.1685, 0.1675, 0.5905], ["C", 0.3349, 0.5014, 0.5906], ["C", 0.5019, 0.834, 0.5899], ["C", 0.4997, 0.3348, 0.5896], ["C", 0.6693, 0.6678, 0.5902], ["C", 0.8359, 0.001, 0.5905], ["C", 0.6681, 0.1671, 0.5906], ["C", 0.8345, 0.5, 0.59], ["C", 0.0022, 0.8334, 0.5903], ["C", 0.0029, 0.3342, 0.5914], ["Si", 0.1662, 0.6656, 0.5487], ["Si", 0.3333, 0.0006, 0.5485], ["Si", 0.1669, 0.1669, 0.5488], ["Si", 0.3333, 0.5001, 0.5487], ["Si", 0.5005, 0.8334, 0.5485], ["Si", 0.4994, 0.3335, 0.5483], ["Si", 0.6669, 0.6667, 0.5485], ["Si", 0.8338, 0.0003, 0.5488], ["Si", 0.667, 0.1664, 0.5487], ["Si", 0.8337, 0.4999, 0.5484], ["Si", 0.0003, 0.8333, 0.5484], ["Si", 0.0008, 0.3336, 0.5491], ["C", 0.1667, 0.5, 0.5347], ["C", 0.3333, 0.8333, 0.5347], ["C", 0.1667, 1.0, 0.5347], ["C", 0.3333, 0.3333, 0.5347], ["C", 0.5, 0.6667, 0.5347], ["C", 0.5, 0.1667, 0.5347], ["C", 0.6667, 0.5, 0.5347], ["C", 0.8333, 0.8333, 0.5347], ["C", 0.6667, 1.0, 0.5347], ["C", 0.8333, 0.3333, 0.5347], ["C", 0.0, 0.6667, 0.5347], ["C", 0.0, 0.1667, 0.5347], ["Si", 0.1667, 0.5, 0.493], ["Si", 0.3333, 0.8333, 0.493], ["Si", 0.1667, 1.0, 0.493], ["Si", 0.3333, 0.3333, 0.493], ["Si", 0.5, 0.6667, 0.493], ["Si", 0.5, 0.1667, 0.493], ["Si", 0.6667, 0.5, 0.493], ["Si", 0.8333, 0.8333, 0.493], ["Si", 0.6667, 1.0, 0.493], ["Si", 0.8333, 0.3333, 0.493], ["Si", 0.0, 0.6667, 0.493], ["Si", 0.0, 0.1667, 0.493], ["C", 0.1667, 0.6667, 0.4791], ["C", 0.3333, 0.0, 0.4791], ["C", 0.1667, 0.1667, 0.4791], ["C", 0.3333, 0.5, 0.4791], ["C", 0.5, 0.8333, 0.4791], ["C", 0.5, 0.3333, 0.4791], ["C", 0.6667, 0.6667, 0.4791], ["C", 0.8333, 0.0, 0.4791], ["C", 0.6667, 0.1667, 0.4791], ["C", 0.8333, 0.5, 0.4791], ["C", 0.0, 0.8333, 0.4791], ["C", 0.0, 0.3333, 0.4791], ["Si", 0.1667, 0.6667, 0.4375], ["Si", 0.3333, 0.0, 0.4375], ["Si", 0.1667, 0.1667, 0.4375], ["Si", 0.3333, 0.5, 0.4375], ["Si", 0.5, 0.8333, 0.4375], ["Si", 0.5, 0.3333, 0.4375], ["Si", 0.6667, 0.6667, 0.4375], ["Si", 0.8333, 0.0, 0.4375], ["Si", 0.6667, 0.1667, 0.4375], ["Si", 0.8333, 0.5, 0.4375], ["Si", 0.0, 0.8333, 0.4375], ["Si", 0.0, 0.3333, 0.4375], ["C", 1.0, 0.5, 0.4237], ["C", 0.1667, 0.8333, 0.4237], ["C", 0.0, 0.0, 0.4237], ["C", 0.1667, 0.3333, 0.4237], ["C", 0.3333, 0.6667, 0.4237], ["C", 0.3333, 0.1667, 0.4237], ["C", 0.5, 0.5, 0.4237], ["C", 0.6667, 0.8333, 0.4237], ["C", 0.5, 1.0, 0.4237], ["C", 0.6667, 0.3333, 0.4237], ["C", 0.8333, 0.6667, 0.4237], ["C", 0.8333, 0.1667, 0.4237], ["Si", 1.0, 0.5, 0.382], ["Si", 0.1667, 0.8333, 0.382], ["Si", 0.0, 0.0, 0.382], ["Si", 0.1667, 0.3333, 0.382], ["Si", 0.3333, 0.6667, 0.382], ["Si", 0.3333, 0.1667, 0.382], ["Si", 0.5, 0.5, 0.382], ["Si", 0.6667, 0.8333, 0.382], ["Si", 0.5, 1.0, 0.382], ["Si", 0.6667, 0.3333, 0.382], ["Si", 0.8333, 0.6667, 0.382], ["Si", 0.8333, 0.1667, 0.382], ["C", 0.1667, 0.6667, 0.3681], ["C", 0.3333, 0.0, 0.3681], ["C", 0.1667, 0.1667, 0.3681], ["C", 0.3333, 0.5, 0.3681], ["C", 0.5, 0.8333, 0.3681], ["C", 0.5, 0.3333, 0.3681], ["C", 0.6667, 0.6667, 0.3681], ["C", 0.8333, 0.0, 0.3681], ["C", 0.6667, 0.1667, 0.3681], ["C", 0.8333, 0.5, 0.3681], ["C", 0.0, 0.8333, 0.3681], ["C", 0.0, 0.3333, 0.3681], ["H", 0.1667, 0.6667, 0.3445], ["H", 0.3333, 0.0, 0.3445], ["H", 0.1667, 0.1667, 0.3445], ["H", 0.3333, 0.5, 0.3445], ["H", 0.5, 0.8333, 0.3445], ["H", 0.5, 0.3333, 0.3445], ["H", 0.6667, 0.6667, 0.3445], ["H", 0.8333, 0.0, 0.3445], ["H", 0.6667, 0.1667, 0.3445], ["H", 0.8333, 0.5, 0.3445], ["H", 0.0, 0.8333, 0.3445], ["H", 0.0, 0.3333, 0.3445], ["Si", 0.999, 0.5, 0.9994], ["Si", 0.1663, 0.8374, 0.9998], ["Si", 0.9968, 0.9965, 0.0024], ["Si", 0.1593, 0.3262, 0.9992], ["Si", 0.3316, 0.6656, 0.9991], ["Si", 0.3337, 0.1692, 0.9997], ["Si", 0.4938, 0.4969, 0.9999], ["Si", 0.6674, 0.8334, 0.999], ["Si", 0.4966, 0.0003, 0.9995], ["Si", 0.6645, 0.3307, 0.9992], ["Si", 0.8343, 0.6655, 0.0006], ["Si", 0.8329, 0.167, 0.0006], ["C", 0.1661, 0.6685, 0.0125], ["C", 0.3324, 0.0009, 0.0139], ["C", 0.1646, 0.1646, 0.014], ["C", 0.3276, 0.497, 0.0133], ["C", 0.4993, 0.833, 0.0127], ["C", 0.5006, 0.3347, 0.0136], ["C", 0.6652, 0.6653, 0.0129], ["C", 0.831, 0.9999, 0.0142], ["C", 0.6649, 0.165, 0.0134], ["C", 0.8318, 0.4981, 0.0133], ["C", 0.999, 0.8311, 0.0148], ["C", 0.998, 0.3334, 0.0138], ["Si", 0.1667, 0.6671, 0.0549], ["Si", 0.3331, 1.0, 0.0553], ["Si", 0.1666, 0.1666, 0.0554], ["Si", 0.3318, 0.4991, 0.0551], ["Si", 0.4999, 0.8332, 0.0549], ["Si", 0.5004, 0.3337, 0.0552], ["Si", 0.6662, 0.6663, 0.055], ["Si", 0.8324, 1.0, 0.0556], ["Si", 0.6662, 0.1663, 0.0552], ["Si", 0.8328, 0.4993, 0.0552], ["Si", 0.0002, 0.8327, 0.0559], ["Si", 0.9998, 0.3335, 0.0553], ["C", 0.1667, 0.5, 0.0692], ["C", 0.3333, 0.8333, 0.0692], ["C", 0.1667, 1.0, 0.0692], ["C", 0.3333, 0.3333, 0.0692], ["C", 0.5, 0.6667, 0.0692], ["C", 0.5, 0.1667, 0.0692], ["C", 0.6667, 0.5, 0.0692], ["C", 0.8333, 0.8333, 0.0692], ["C", 0.6667, 1.0, 0.0692], ["C", 0.8333, 0.3333, 0.0692], ["C", 0.0, 0.6667, 0.0692], ["C", 0.0, 0.1667, 0.0692], ["Si", 0.1667, 0.5, 0.111], ["Si", 0.3333, 0.8333, 0.111], ["Si", 0.1667, 1.0, 0.111], ["Si", 0.3333, 0.3333, 0.111], ["Si", 0.5, 0.6667, 0.111], ["Si", 0.5, 0.1667, 0.111], ["Si", 0.6667, 0.5, 0.111], ["Si", 0.8333, 0.8333, 0.111], ["Si", 0.6667, 1.0, 0.111], ["Si", 0.8333, 0.3333, 0.111], ["Si", 0.0, 0.6667, 0.111], ["Si", 0.0, 0.1667, 0.111], ["C", 0.1667, 0.6667, 0.1249], ["C", 0.3333, 0.0, 0.1249], ["C", 0.1667, 0.1667, 0.1249], ["C", 0.3333, 0.5, 0.1249], ["C", 0.5, 0.8333, 0.1249], ["C", 0.5, 0.3333, 0.1249], ["C", 0.6667, 0.6667, 0.1249], ["C", 0.8333, 0.0, 0.1249], ["C", 0.6667, 0.1667, 0.1249], ["C", 0.8333, 0.5, 0.1249], ["C", 0.0, 0.8333, 0.1249], ["C", 0.0, 0.3333, 0.1249], ["Si", 0.1667, 0.6667, 0.1665], ["Si", 0.3333, 0.0, 0.1665], ["Si", 0.1667, 0.1667, 0.1665], ["Si", 0.3333, 0.5, 0.1665], ["Si", 0.5, 0.8333, 0.1665], ["Si", 0.5, 0.3333, 0.1665], ["Si", 0.6667, 0.6667, 0.1665], ["Si", 0.8333, 0.0, 0.1665], ["Si", 0.6667, 0.1667, 0.1665], ["Si", 0.8333, 0.5, 0.1665], ["Si", 0.0, 0.8333, 0.1665], ["Si", 0.0, 0.3333, 0.1665], ["C", 1.0, 0.5, 0.1802], ["C", 0.1667, 0.8333, 0.1802], ["C", 0.0, 0.0, 0.1802], ["C", 0.1667, 0.3333, 0.1802], ["C", 0.3333, 0.6667, 0.1802], ["C", 0.3333, 0.1667, 0.1802], ["C", 0.5, 0.5, 0.1802], ["C", 0.6667, 0.8333, 0.1802], ["C", 0.5, 1.0, 0.1802], ["C", 0.6667, 0.3333, 0.1802], ["C", 0.8333, 0.6667, 0.1802], ["C", 0.8333, 0.1667, 0.1802], ["Si", 1.0, 0.5, 0.222], ["Si", 0.1667, 0.8333, 0.222], ["Si", 0.0, 0.0, 0.222], ["Si", 0.1667, 0.3333, 0.222], ["Si", 0.3333, 0.6667, 0.222], ["Si", 0.3333, 0.1667, 0.222], ["Si", 0.5, 0.5, 0.222], ["Si", 0.6667, 0.8333, 0.222], ["Si", 0.5, 1.0, 0.222], ["Si", 0.6667, 0.3333, 0.222], ["Si", 0.8333, 0.6667, 0.222], ["Si", 0.8333, 0.1667, 0.222], ["C", 0.1667, 0.6667, 0.2359], ["C", 0.3333, 0.0, 0.2359], ["C", 0.1667, 0.1667, 0.2359], ["C", 0.3333, 0.5, 0.2359], ["C", 0.5, 0.8333, 0.2359], ["C", 0.5, 0.3333, 0.2359], ["C", 0.6667, 0.6667, 0.2359], ["C", 0.8333, 0.0, 0.2359], ["C", 0.6667, 0.1667, 0.2359], ["C", 0.8333, 0.5, 0.2359], ["C", 0.0, 0.8333, 0.2359], ["C", 0.0, 0.3333, 0.2359], ["H", 0.1667, 0.6667, 0.2594], ["H", 0.3333, 0.0, 0.2594], ["H", 0.1667, 0.1667, 0.2594], ["H", 0.3333, 0.5, 0.2594], ["H", 0.5, 0.8333, 0.2594], ["H", 0.5, 0.3333, 0.2594], ["H", 0.6667, 0.6667, 0.2594], ["H", 0.8333, 0.0, 0.2594], ["H", 0.6667, 0.1667, 0.2594], ["H", 0.8333, 0.5, 0.2594], ["H", 0.0, 0.8333, 0.2594], ["H", 0.0, 0.3333, 0.2594], ["Lu", 0.9359, 0.056, 0.8351], ["O", 0.3507, 0.1085, 0.8844], ["O", 0.2789, 0.0414, 0.8077], ["O", 0.3417, 0.6803, 0.6405], ["Ga", 0.8836, 0.9818, 0.7607], ["Lu", 0.4423, 0.1278, 0.8425], ["O", 0.6926, 0.0679, 0.9157], ["O", 0.4884, 0.9998, 0.963], ["Lu", 0.8156, 0.2668, 0.7294], ["O", 0.502, 0.5067, 0.6403], ["O", 0.6715, 0.8328, 0.9624], ["O", 0.0062, 0.8118, 0.6944], ["O", 0.5898, 0.1678, 0.8027], ["O", 0.8307, 0.161, 0.8013], ["Ga", 0.2722, 0.8708, 0.7988], ["O", 0.4388, 0.3256, 0.7675], ["O", 0.3325, 0.9714, 0.692], ["O", 0.699, 0.8994, 0.7769], ["O", 0.3489, 0.1854, 0.6415], ["Ga", 0.9979, 0.5433, 0.9262], ["O", 0.9984, 0.4936, 0.9636], ["O", 0.0148, 0.718, 0.9113], ["O", 0.0282, 0.3442, 0.6985], ["O", 0.671, 0.6061, 0.7588], ["O", 0.1442, 0.5312, 0.9055], ["O", 0.3298, 0.6085, 0.8571], ["O", 0.1903, 0.1363, 0.7181], ["Ga", 0.928, 0.3234, 0.6636], ["O", 0.9434, 0.8628, 0.7469], ["Ga", 0.736, 0.0992, 0.8765], ["Lu", 0.2933, 0.4765, 0.9359], ["O", 0.0372, 0.9688, 0.8619], ["O", 0.3449, 0.4704, 0.6934], ["O", 0.337, 0.6658, 0.9625], ["Lu", 0.117, 0.3883, 0.866], ["O", 0.436, 0.8611, 0.7844], ["O", 0.183, 0.3324, 0.6415], ["Ga", 0.746, 0.2426, 0.94], ["O", 0.517, 0.6215, 0.8073], ["O", 0.738, 0.6554, 0.8614], ["O", 0.1947, 0.6574, 0.7305], ["O", 0.6667, 0.3227, 0.963], ["O", 0.8458, 0.6727, 0.964], ["Lu", 0.5178, 0.167, 0.6696], ["Ga", 0.0072, 0.8371, 0.6552], ["Ga", 0.3471, 0.3485, 0.6605], ["O", 0.5166, 0.3621, 0.8435], ["O", 0.0028, 0.6681, 0.8571], ["Ga", 0.7772, 0.2862, 0.819], ["O", 0.2544, 0.9465, 0.749], ["O", 0.6681, 0.8298, 0.6399], ["O", 0.8453, 0.8337, 0.9144], ["O", 0.8342, 0.3841, 0.91], ["O", 0.0319, 0.0921, 0.7864], ["O", 0.3622, 0.8726, 0.908], ["Ga", 0.3379, 0.8359, 0.6611], ["O", 0.9761, 0.9746, 0.9669], ["Lu", 0.7369, 0.4509, 0.8732], ["Lu", 0.5319, 0.6891, 0.6706], ["Lu", 0.5056, 0.8425, 0.9348], ["O", 0.011, 0.9939, 0.6402], ["Lu", 0.916, 0.0582, 0.9316], ["O", 0.6011, 0.4612, 0.904], ["O", 0.8466, 0.6692, 0.6401], ["Lu", 0.2424, 0.1264, 0.7693], ["O", 0.4489, 0.6488, 0.7392], ["O", 0.0937, 0.6992, 0.7889], ["O", 0.2604, 0.3325, 0.8905], ["O", 0.5078, 0.345, 0.6891], ["O", 0.3422, 0.1766, 0.9646], ["Lu", 0.06, 0.3171, 0.7901], ["Ga", 0.0832, 0.2262, 0.7181], ["O", 0.8714, 0.5523, 0.7262], ["Lu", 0.2209, 0.7321, 0.8781], ["Ga", 0.9156, 0.7837, 0.879], ["Ga", 0.5726, 0.7041, 0.7705], ["O", 0.9494, 0.4064, 0.7642], ["O", 0.8999, 0.1192, 0.7341], ["Ga", 0.0265, 0.5936, 0.7516], ["O", 0.7856, 0.468, 0.8149], ["O", 0.7555, 0.2982, 0.6867], ["Ga", 0.1683, 0.952, 0.7129], ["O", 0.6142, 0.08, 0.742], ["O", 0.6788, 0.6348, 0.6988], ["Lu", 0.7473, 0.4969, 0.6737], ["O", 0.4812, 0.499, 0.9638], ["O", 0.9813, 0.4889, 0.6421], ["O", 0.4914, 0.6485, 0.9116], ["O", 0.1182, 0.0374, 0.9209], ["Lu", 0.3274, 0.0318, 0.9333], ["O", 0.6579, 0.3397, 0.6386], ["O", 0.8364, 0.1658, 0.9636], ["Lu", 0.6599, 0.6287, 0.9359], ["Ga", 0.8236, 0.6983, 0.7278], ["Lu", 0.4887, 0.4538, 0.7276], ["Ga", 0.1899, 0.1273, 0.8856], ["Lu", 0.4054, 0.877, 0.732], ["O", 0.1706, 0.8285, 0.6403], ["Ga", 0.9829, 0.5902, 0.8208], ["O", 0.4868, 0.9955, 0.6396], ["O", 0.6856, 0.9504, 0.8493], ["O", 0.4399, 0.8035, 0.691], ["Lu", 0.5854, 0.4587, 0.8008], ["Lu", 0.4828, 0.5147, 0.8735], ["O", 0.1261, 0.2629, 0.8308], ["Ga", 0.2576, 0.5305, 0.7224], ["O", 0.1625, 0.8542, 0.963], ["O", 0.1459, 0.3127, 0.9632], ["O", 0.1946, 0.3672, 0.7475], ["O", 0.9357, 0.1675, 0.8785], ["Ga", 0.6294, 0.0414, 0.7815], ["O", 0.3376, 0.8653, 0.8385], ["O", 0.0026, 0.4277, 0.8277], ["Ga", 0.9973, 0.8364, 0.9425], ["O", 0.6906, 0.228, 0.8577], ["O", 0.8392, 0.1659, 0.6407], ["Lu", 0.4853, 0.7831, 0.8309]]}, "definitions": "The barrier for holes is the channel's valence edge less the insulator's, and that for electrons is the insulator's conduction edge less the channel's. By our own rule, the glass's valence edge passes over one filled level for every 20 anions, which in oxides usually puts it 0.2 to 0.7 eV under the highest, and with nitrogen can put it further. Its conduction edge passes over up to as many empty levels that are spread over fewer than ten atoms.", "run_times": ["r²SCAN and HSE06 on the channel's crystal (8 atoms): 8 s on 16 vCPUs (Intel Xeon).", "melt, quench and vibrations of the glass with PET-MAD, 6 runs (110 atoms): 928 to 1,923 s each on 4 vCPUs (Intel Xeon).", "r²SCAN relaxation of the glass in the DFT code, 6 runs (110 atoms): 192 to 613 s each on 16 vCPUs (AMD EPYC, Intel Xeon).", "levels of the glass in the DFT code, once with HSE06 and twice with dielectric-dependent PBE0, 6 runs (110 atoms): 527 to 960 s each on 16 vCPUs (AMD EPYC, Intel Xeon).", "melt and quench of the insulator on the channel with PET-MAD, 10 runs (285 atoms): 599 to 1,773 s each on 16 vCPUs (AMD EPYC, Intel Xeon).", "r²SCAN relaxation of the stack in the DFT code, 10 runs (381 atoms): 177 to 664 s each on 16 vCPUs (AMD EPYC, Intel Xeon)."]}